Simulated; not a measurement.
{"formula": "Ni2Pt2SnSi", "space_group": "P4mm", "property": "Bader charges", "method": {"name": "r²SCAN, with Bader's analysis of the density", "program": "our DFT code", "known_error": "In our tests on over 100 crystals, our DFT code's and VASP's mean charges of an element differed by 0.01 e in the median, and by about 0.3 e at most, in perchlorates, where our DFT code's match a calculation with all the electrons."}, "notes": ["Sites are numbered by element in the order of the structure's list, and are given only where an element's atoms differ by 0.05 e or more.", "A Bader charge is not an oxidation state: in a salt it's usually smaller, and in an alloy it also counts how the atoms share the space.", "Our own script averages the atoms' charges, and gives any maximum of the density on a bond between two like atoms of a non-metal or metalloid to those atoms.", "Electrons between the atoms, as in an electride, count as an atom's unless the density has a maximum there.", "The values leave out spin–orbit coupling."], "values": {"mean_charges_e": {"Ni": -0.18, "Pt": -0.71, "Sn": 0.71, "Si": 1.06}, "charges_of_unlike_sites_e": {"Pt1": -0.53, "Pt2": -0.88}, "mean_basin_volumes_Å3": {"Ni": 11.6, "Pt": 19.3, "Sn": 15.3, "Si": 9.2}}, "structure": {"cell": {"a": 3.647, "c": 6.473}, "sites": [["Ni", "2c", 0.5, 0, 0], ["Pt", "1a", 0, 0, 0.3092], ["Pt", "1b", 0.5, 0.5, 0.5718], ["Sn", "1a", 0, 0, 0.7212], ["Si", "1b", 0.5, 0.5, 0.2134]], "relaxed_in": "r²SCAN", "starting_structure": "a calculated one from the Open Quantum Materials Database"}, "ground_state": {"method": "r²SCAN", "program": "our DFT code", "energy_above_hull_meV_per_atom": 118, "magnetic_order": "none"}, "run_times": {"this_property": ["Our DFT code, r²SCAN single point with Bader charges (6 atoms, 980 k-points): 67 s on 4 vCPUs (Intel Xeon)."]}}